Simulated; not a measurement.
{"formula": "Dy2Co3Ga9", "space_group": "Cmcm", "property": "Bader charges", "method": {"name": "r²SCAN, with Bader's analysis of the density", "program": "our DFT code", "known_error": "In our tests on ten compounds of lanthanides with 4f in the core, our DFT code's charge on the lanthanide was 0.03 to 0.08 e higher than VASP's, and no other element's differed by more."}, "notes": ["Sites are numbered by element in the order of the structure's list, and are given only where an element's atoms differ by 0.05 e or more.", "A Bader charge is not an oxidation state: in a salt it's usually smaller, and in an alloy it also counts how the atoms share the space.", "Our own script averages the atoms' charges, and gives any maximum of the density on a bond between two like atoms of a non-metal or metalloid to those atoms.", "Electrons between the atoms, as in an electride, count as an atom's unless the density has a maximum there.", "The remaining notes are on the crystal's structure and ground state.", "Dy is calculated as trivalent, with its 4f electrons held in the core, so their moment and levels are left out. Its PAW file is pslibrary's, regenerated with an added f projector that was set by agreement with VASP."], "values": {"mean_charges_e": {"Dy": 1.47, "Co": -0.55, "Ga": -0.14}, "charges_of_unlike_sites_e": {"Ga1": -0.19, "Ga2": -0.05, "Ga3": -0.17, "Ga4": -0.16}, "mean_basin_volumes_Å3": {"Dy": 15.9, "Co": 14.2, "Ga": 15.6}}, "structure": {"cell": {"a": 12.584, "b": 7.291, "c": 9.353}, "sites": [["Dy", "8g", 0.1648, 0.1673, 0.25], ["Co", "4a", 0, 0, 0], ["Co", "8e", 0.329, 0, 0], ["Ga", "4c", 0, 0.8775, 0.25], ["Ga", "8f", 0, 0.3352, 0.0587], ["Ga", "8g", 0.1063, 0.5584, 0.25], ["Ga", "16h", 0.1661, 0.1677, 0.5703]], "relaxed_in": "r²SCAN", "starting_structure": "a calculated one from the Materials Project"}, "ground_state": {"method": "r²SCAN", "program": "our DFT code", "energy_above_hull_meV_per_atom": 0, "magnetic_order_without_4f_moments": "none"}, "run_times": {"this_property": ["Our DFT code, r²SCAN single point with Bader charges (28 atoms, 240 k-points): 61 s on 16 vCPUs (AMD EPYC)."]}}